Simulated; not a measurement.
{"formula": "Y4CuSe3", "space_group": "I4/mmm", "property": "optical response and colour of a metal", "method": {"name": "r²SCAN", "program": "dft", "known_error": "In our tests on 21 metals, its reflectance near 633 nm missed the measured one by 4 percentage points in the median, but by 19 to 28 in copper, TiN and AuAl₂, and in an earlier test by 38 in VN."}, "notes": ["The spectrum is that of independent particles, without local fields or spin–orbit coupling. The free electrons' damping isn't calculated, but taken as 0.1 eV. The transitions between bands are smeared by 0.1 eV, and their lifetimes, which would smooth peaks and dips, are left out.", "A reflectance is a flat surface's at normal incidence, and the colour is that of its mirror reflection in daylight. They and ε are means over polarisations. The film is free-standing and has that mean ε, and the sunlight is AM1.5G. The sphere is far smaller than the wavelength, and a value for a range is a mean over photon energy.", "The lowest plasmon is taken as the first energy at which ε₁ rises through zero with an ε₂ under 2, or under 5 if that zero is sharp. The strongest peak of energy loss can lie far higher. Over 8 eV ε₁ often grazes zero, so the plasmon can be many eV wide, and another zero could have counted. Its energy hasn't been tested against measurement."], "caution": "The crystal's structure or ground state is in some doubt; see the notes after the results.", "structure": {"cell": {"a": 5.766, "c": 11.482}, "sites": [["Y", "4c", 0, 0.5, 0], ["Y", "4e", 0, 0, 0.2444], ["Cu", "2a", 0, 0, 0], ["Se", "2b", 0, 0, 0.5], ["Se", "4d", 0, 0.5, 0.25]], "relaxed_in": "r²SCAN", "starting_structure": "a calculated one, made by putting other elements into a structure from the Materials Project or the Crystallography Open Database and relaxing it with the learned potential PET-OMat"}, "values": {"unscreened_plasma_energy_of_free_electrons_eV": 2.95, "least_unscreened_plasma_energy_over_polarisations_eV": 2.47, "polarisation_of_plasmon_and_onset": "across c", "lowest_plasmon_eV": 15.18, "interband_onset_eV": null, "reflectance_percent": {"450 nm": 28, "550 nm": 33, "633 nm": 39, "650 nm": 40}, "permittivity_at_633_nm": {"ε1": 0.53, "ε2": 8.8}, "interband_ε2": {"0.5 eV": 38, "0.75 eV": 29, "1 eV": 14, "1.25 eV": 11, "1.5 eV": 9.8, "2 eV": 8.4, "3 eV": 6.9, "5 eV": 5.4}, "colour_CIELAB": {"L*": 65, "a*": 3, "b*": 7, "C*": 8}, "sunlight_absorbed_by_an_opaque_piece_percent": 56, "daylight_through_a_10_nm_film_percent": 49, "width_of_hyperbolic_range_eV": 0.0, "absorption_of_a_small_sphere_in_water_um2_per_um3": {"400 to 700 nm": 23, "700 to 1350 nm": 12}, "mean_interband_ε2_from_800_to_2500_nm": 19}, "ground_state": {"method": "r²SCAN", "program": "dft", "energy_above_hull_meV_per_atom": 50, "magnetic_order": "none"}, "notes_on_the_results": {"notes": ["The free electrons' plasma energy is 2.95 eV (3.2 across c and 2.5 along c). The plasmon is given for light polarised across c, where the crystal conducts best. That polarisation's ε₁ first rises through zero at 1.50 eV, but with an ε₂ of 9.0 that is too damped to count as a plasmon. The lowest zero that is sharp, or has little loss, is the plasmon at 15.18 eV.", "Up to 8 eV, the mean ε₂ of the transitions between bands has a local peak of 7.4 at 7.0 eV. For light polarised across c, the ε₂ of the transitions between bands is already over 1 at 0.3 eV, the lowest energy that is looked at, so no onset is given. A clear window, in which it stays under 1 just above the plasmon, is looked for only where the plasmon lies under 5 eV.", "At 633 nm, depending on the polarisation, it reflects 36% across c and 43% along c, a contrast of 7 points.", "Between 0.5 and 5 eV, a small sphere of it in water absorbs with its most prominent peak at 3.56 eV, where its cross-section for each volume is 36 μm² per μm³ and ε is 0.27 + 6.6i for the polarisation that absorbs most. The sphere's plasmon needs ε₁ near −3.5 and a small ε₂.", "From 7.03 eV to 7.35 eV, ε₁ is negative for one polarisation and positive for another, and that is the widest of several such stretches. But to count as hyperbolic it has to be larger in size than ε₂ in both, and no such range is 0.05 eV wide. Within that stretch it comes nearest at 7.15 eV, where ε is −0.71 + 7.3i across c and 0.75 + 7.2i along c.", "The remaining notes are on the crystal's structure and ground state.", "Another structure of this formula, one from Alexandria in space group Cmmm, lies 20 meV per atom below the crystal."]}, "run_times": {"this_property": ["r²SCAN single point with independent-particle optics (8 atoms, 392 k-points, 196-point k-mesh for the optics, 131 bands, k·p interpolation between the k-points): 94 s on 4 vCPUs (Intel Xeon)."]}}